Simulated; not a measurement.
{"formula": "Ba2CrF6", "space_group": "Cmce", "property": "band gap and magnetic moments under pressure", "method": {"name": "r²SCAN+U (U = 1 eV on Cr), from cells of slightly less and more volume with the shape and atoms relaxed, at 0 K", "program": "dft", "known_error": "In our tests of r²SCAN on nine mostly stiff crystals without moments, the gap's dE/d ln V was on average 1.0 eV from the measured one and its dE/dP 7 meV per GPa, though a soft crystal's error per GPa can be many times that, and those tests say nothing of a magnet's slopes."}, "notes": ["The remaining notes are on the crystal's structure and ground state.", "In our tests on five chlorides and bromides, the gap in r²SCAN with a U was up to 1.5 eV too narrow. We have tested no fluoride, whose gap may be several eV too narrow.", "r²SCAN+U can choose the wrong magnetic order, or give one to a crystal that really has none."], "caution": "Some of these results are doubtful; see the notes after them.", "structure": {"cell": {"a": 15.96, "b": 5.914, "c": 5.993}, "sites": [["Ba", "8d", 0.3468, 0, 0], ["Cr", "4a", 0, 0, 0], ["F", "8d", 0.1224, 0, 0], ["F", "8e", 0.25, 0.2481, 0.25], ["F", "8f", 0, 0.301, 0.1485]], "relaxed_in": "r²SCAN+U (U = 1 eV on Cr)", "starting_structure": "a calculated one from the Materials Project"}, "values": {"gap_slope_with_pressure_meV_per_GPa": -71.5, "gap_slope_with_log_volume_eV": 4.3, "least_direct_gap_slope_with_log_volume_eV": 4.19, "log_moment_slope_with_log_volume": 0.03, "hydrostatic_bulk_modulus_GPa": 60.2}, "ground_state": {"method": "r²SCAN+U", "program": "dft", "energy_above_hull_meV_per_atom": 34, "band_gap_eV": 2.54, "magnetic_order": "ferromagnetic", "kind_of_order_is_decided_in_this_method": false}, "notes_on_the_results": {"notes": ["With 2% less and more volume (steps of 0.02 in ln V), and the shape and atoms relaxed, in the same magnetic order, the pressure changes by +1.27 and −1.14 GPa, which is a bulk modulus of 60.2 GPa. Each 1% of volume changes a by 0.24%, b by 0.30% and c by 0.46%.", "The r²SCAN+U gap changes by −84 meV when squeezed and by +88 meV when stretched, so dE/d ln V is 4.30 eV and dE/dP is −71.5 meV per GPa.", "The least direct gap changes by −81 meV when squeezed and by +86 meV when stretched, so its dE/d ln V is 4.19 eV and its dE/dP is −69.6 meV per GPa.", "The integral of the spin density's size, which is 0.45 μB per atom, changes by −0.06% when squeezed and by +0.06% when stretched, so d ln m/d ln V is 0.03. The net moment doesn't change.", "Its elastic constants didn't settle whether the structure is mechanically stable, and these results are for it with its symmetry kept.", "The remaining notes are on the crystal's structure and ground state.", "The crystal's relaxation moved far from the starting structure.", "The lowest calculated mixture of competing phases rests on the fitted energy of Cr, with which that metal's compounds are usually off by 0.1 eV for each of its atoms, and seldom by over 0.3. Alloys and other metal-rich compounds of Cr are left out in r²SCAN+U, and one of them might lower the mixture.", "The magnetic order is undecided, since the lowest states are too close to rank with confidence."]}, "run_times": {"this_property": ["r²SCAN+U relaxation in a fixed cell, 8 runs (18 atoms, 160 k-points, spin-polarised): from 20 s (1 step) to 44 s (4 steps) on 16 vCPUs (AMD EPYC), summing to 4.1 min.", "r²SCAN+U single point with band energies, 3 runs (18 atoms, 160 k-points, spin-polarised): from 23 s (bands at 40 k-points) to 29 s (bands at 55 k-points) on 16 vCPUs (AMD EPYC), summing to 76 s.", "Together these used 86 vCPU-minutes."]}}